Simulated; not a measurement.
{"formula": "Cr3MnRh4", "space_group": "I4/mmm", "property": "Bader charges", "method": {"name": "r²SCAN, with Bader's analysis of the density", "program": "our DFT code", "known_error": "In our tests on over 100 crystals, our DFT code's and VASP's mean charges of an element differed by 0.01 e in the median, and by about 0.3 e at most, in perchlorates, where our DFT code's match a calculation with all the electrons."}, "notes": ["A Bader charge is not an oxidation state: in a salt it's usually smaller, and in an alloy it also counts how the atoms share the space.", "Our own script averages the atoms' charges, and gives any maximum of the density on a bond between two like atoms of a non-metal or metalloid to those atoms.", "Electrons between the atoms, as in an electride, count as an atom's unless the density has a maximum there.", "The remaining notes are on the crystal's structure and ground state.", "r²SCAN can give a metal moments that are too large, or that the real one lacks, and can choose the wrong order.", "r²SCAN's large moments on Cr made several metals' volumes over 5% too large in our tests."], "structure": {"cell": {"a": 3.867, "c": 14.579}, "sites": [["Cr", "2a", 0, 0, 0], ["Cr", "4e", 0, 0, 0.252], ["Mn", "2b", 0, 0, 0.5], ["Rh", "8g", 0, 0.5, 0.1257]], "relaxed_in": "r²SCAN", "starting_structure": "a calculated one from the Alexandria database"}, "values": {"mean_charges_e": {"Cr": 0.83, "Mn": 0.68, "Rh": -0.79}, "mean_basin_volumes_Å3": {"Cr": 10.4, "Mn": 10.7, "Rh": 16.8}}, "ground_state": {"method": "r²SCAN", "program": "our DFT code", "energy_above_hull_meV_per_atom": 0, "magnetic_order": "antiferromagnetic"}, "run_times": {"this_property": ["Our DFT code, r²SCAN single point with Bader charges (16 atoms, 400 k-points, spin-polarised): 41 s on 16 vCPUs (AMD EPYC)."]}}